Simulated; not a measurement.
{"formula": "Na4P2Se6", "space_group": "Cmce", "property": "electronic permittivity and Born charges", "method": {"name": "HSE06 perturbation theory, with the ions held, on the structure from r²SCAN+rVV10", "program": "dft", "known_error": "In our tests of HSE06 on 19 crystals without moments, the electronic permittivity was typically 2% from the measured one, and at worst 35% too low."}, "notes": ["Those differ slightly, which adds to the error of any difference between the runs, and can by itself fail a check.", "The indices and the reflectance, at normal incidence, hold well below the gap and above the vibrations, and the polarisability is by Clausius and Mossotti's relation. A single permittivity is a mean over directions, and the single index and the reflectance follow from the mean electronic permittivity. The principal indices are listed lowest first, and the birefringence is their spread.", "Tensors have x along a and y in the plane of a and b, and a Born tensor is that of the atom at its site's listed position, with a row for each direction of the field. An element's sites are numbered in the structure's order.", "The structure's stability wasn't tested in HSE06.", "The remaining notes are on the crystal's structure and ground state.", "The gap in r²SCAN+rVV10 is typically 20 to 30% too narrow, by our tests."], "values": {"electronic_permittivity": 4.7, "refractive_index": 2.17, "principal_refractive_indices": [2.119, 2.157, 2.225], "birefringence": 0.105, "reflectance_below_the_gap": 0.136, "electronic_polarisability_Å3_per_formula_unit": 40.4, "electronic_permittivity_tensor": [[4.65, 0, 0], [0, 4.49, 0], [0, 0, 4.95]], "born_charges_e": [{"site": "Na1", "mean": 1.08, "tensor": [[1.39, 0, 0.45], [0, 0.85, 0], [0.35, 0, 1.0]]}, {"site": "Na2", "mean": 1.23, "tensor": [[0.82, 0, 0], [0, 1.44, -0.24], [0, -0.13, 1.43]]}, {"site": "P", "mean": 1.68, "tensor": [[1.93, 0, 0], [0, 1.07, -0.46], [0, -0.25, 2.02]]}, {"site": "Se1", "mean": -1.4, "tensor": [[-1.05, 0, 0], [0, -1.02, -0.17], [0, -0.14, -2.12]]}, {"site": "Se2", "mean": -1.29, "tensor": [[-1.55, -0.2, 0.3], [-0.24, -1.17, 0.24], [0.33, 0.16, -1.16]]}]}, "structure": {"cell": {"a": 11.705, "b": 13.168, "c": 7.952}, "sites": [["Na", "8e", 0.25, 0.0277, 0.25], ["Na", "8f", 0, 0.1849, 0.6541], ["P", "8f", 0, 0.0792, 0.0528], ["Se", "8f", 0, 0.0548, 0.3255], ["Se", "16g", 0.1549, 0.1551, 0.964]], "relaxed_in": "r²SCAN+rVV10", "starting_structure": "a calculated one from the Materials Project"}, "ground_state": {"method": "r²SCAN+rVV10", "program": "dft", "energy_above_hull_meV_per_atom": 0, "magnetic_order": "none"}, "notes_on_the_results": {"notes": ["The field's first k-mesh was too coarse, so HSE06's response is from a finer one."]}, "run_times": {"this_property": ["HSE06 single point (24 atoms, 8 k-points): 24 s on 16 vCPUs (AMD EPYC).", "HSE06 DFPT permittivity and Born charges with their ground state (24 atoms, 8 k-points): 27 min on 32 vCPUs (AMD EPYC).", "r²SCAN DFPT permittivity and Born charges with their ground state (24 atoms, 8 k-points): 2.3 min on 16 vCPUs (AMD EPYC).", "r²SCAN DFPT permittivity and Born charges with their ground state (24 atoms, 24 k-points, further k-points of its own for the field's response): 11 min on 4 vCPUs (AMD EPYC 7R43).", "HSE06 DFPT permittivity and Born charges with their ground state (24 atoms, 32 k-points, further k-points of its own for the field's response): 4.1 min on 32 vCPUs (AMD EPYC).", "Together these used 18 vCPU-hours."]}}